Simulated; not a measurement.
{"material": "amorphous Si₈₃Ca₁₇ oxide", "nominal_atomic_percent": {"Ca": 6.01, "O": 64.66, "Si": 29.33}, "how_its_cells_were_made": "The learned potential PET-MAD-S 1.6 cooled 6 melts of about 99 atoms (starting temperature 3900 to 4400 K) at 85 to 97 K/ps, with its pressure corrected to DFT's, to 45% of their starting temperature, and then to 300 K in a few ps. VASP, in r²SCAN+rVV10 without spin, then relaxed each glass's atoms and volume at 0 K. Springs kept the hot anions from pairing. So fast a quench leaves more disorder than a real glass has, and the composition may really crystallise or unmix.", "cell": "Number 4 of 6. One cell's values scatter about the glass's.", "atoms_in_the_cell": {"Ca": 6, "O": 64, "Si": 29}, "structure": {"method": "A learned potential's quench, last relaxed in r²SCAN+rVV10 by our DFT code.", "cubic_cell_side_angstrom": 11.497, "positions_angstrom": {"Ca": [[4.18, 9.89, 9.5], [7.16, 6.61, 2.97], [6.64, 0.33, 8.0], [4.76, 4.38, 2.44], [5.0, 1.7, 10.88], [7.08, 3.29, 5.35]], "O": [[8.86, 10.49, 4.84], [7.35, 0.93, 6.04], [4.29, 3.61, 6.69], [0.88, 0.86, 9.56], [6.68, 4.0, 7.51], [6.03, 7.09, 6.89], [3.36, 0.27, 10.26], [4.32, 9.52, 2.88], [4.53, 8.66, 5.44], [1.81, 8.88, 8.96], [3.16, 3.87, 4.37], [8.65, 8.72, 2.81], [0.4, 7.74, 10.93], [11.41, 3.28, 6.75], [7.04, 5.54, 4.94], [10.41, 8.31, 4.81], [9.78, 9.8, 0.5], [8.41, 6.1, 7.14], [5.34, 2.04, 8.62], [7.88, 7.97, 5.18], [11.03, 5.91, 5.95], [0.07, 6.73, 1.83], [4.28, 11.19, 4.9], [8.84, 3.7, 0.13], [5.81, 0.17, 2.73], [10.79, 5.42, 11.14], [1.66, 1.14, 0.58], [11.03, 2.95, 10.39], [4.91, 6.84, 2.63], [5.99, 11.27, 10.21], [2.09, 5.21, 2.51], [7.27, 5.5, 9.35], [5.87, 2.7, 3.58], [1.65, 2.55, 2.67], [10.14, 1.57, 8.24], [8.85, 3.54, 6.86], [9.4, 4.4, 9.08], [0.82, 8.04, 6.64], [4.5, 8.44, 0.56], [1.14, 7.04, 4.21], [6.25, 3.76, 11.08], [1.42, 10.22, 11.1], [5.39, 6.26, 11.05], [3.41, 7.6, 7.51], [10.02, 0.54, 10.62], [1.92, 4.85, 6.48], [6.22, 8.7, 10.23], [2.48, 7.8, 2.09], [3.18, 0.39, 2.59], [8.1, 1.26, 3.59], [10.85, 9.73, 9.56], [2.62, 9.95, 6.66], [4.74, 4.57, 9.16], [7.03, 4.67, 1.91], [7.42, 10.01, 0.7], [4.07, 6.0, 5.53], [3.87, 2.59, 1.21], [5.05, 10.41, 7.42], [9.42, 7.42, 0.61], [7.04, 2.05, 1.28], [9.84, 1.41, 5.6], [7.12, 7.69, 0.99], [0.49, 4.14, 4.36], [8.33, 10.25, 9.74]], "Si": [[1.44, 6.72, 2.65], [2.11, 8.6, 7.38], [4.07, 8.11, 2.13], [7.37, 6.64, 6.05], [8.53, 0.59, 5.03], [8.15, 4.74, 8.05], [5.95, 5.07, 10.12], [1.85, 0.28, 10.74], [1.79, 3.91, 3.45], [0.07, 7.34, 5.38], [6.99, 10.12, 10.66], [9.97, 4.17, 10.56], [7.38, 3.59, 0.8], [4.4, 11.08, 3.27], [2.66, 1.68, 1.74], [10.91, 1.51, 9.68], [3.37, 4.59, 5.82], [8.96, 8.93, 4.41], [5.22, 3.49, 8.03], [5.86, 7.73, 0.01], [0.42, 4.55, 5.93], [8.55, 8.78, 1.13], [6.67, 1.55, 2.82], [4.54, 7.32, 6.34], [9.76, 10.45, 10.53], [4.18, 10.12, 6.11], [10.03, 2.44, 6.87], [0.72, 9.11, 10.16], [10.89, 6.86, 0.36]]}}, "density": {"method": "The volume that VASP's r²SCAN+rVV10 gave after the learned potential's quench.", "known_error": "It was 4% from the measured density (root mean square) in 45 oxide glasses and dense films.", "g_per_cm3": 2.27}, "thermal_conductivity": {"method": "Calculated by the harmonic theory of Allen and Feldman, in r²SCAN+rVV10 without spin, by our plane-wave PAW DFT code. That relaxed the cell's atoms again at its volume, to 0.003 eV/Å, and found its force constants by perturbation theory, at 500 eV and Γ. They were interpolated to 4×4×4 wavevectors, with the long-ranged forces of the Born charges. A mode's diffusivity sums its couplings to the others by the heat flux, and we gave that sum's delta function a Gaussian's standard deviation of 1.5 meV, which is four spacings of the lower half of the modes. The modes have Bose–Einstein statistics, and the structure is frozen at every temperature. Anharmonicity, the long free paths of sound waves, any electrons' heat and a film's interfaces are left out.", "known_error": "It usually reads low, and it failed its check on films. For about 55 bulk oxide glasses at room temperature, it gave a median 0.8 of the measured value, and 0.65 to 1.1 for eight in ten. About a quarter of those were measured as diffusivities, which we multiplied by our own heat capacities. For 19 oxide and nitride films the median was 0.8 too, but that range was 0.5 to 1.6, and it predicted the changes between one laboratory's films no better than assuming none. In–Zn and In–Ga–Zn oxides read 0.45 to 0.75, and no oxide of Hf or Zr could be checked. Other temperatures are nearly unchecked, and the cold values can be much lower still, as Si₃N₄'s was at 100 K.", "at_300_k_w_per_m_k": 0.886, "along_x_y_and_z_at_300_k_w_per_m_k": [0.796, 0.982, 0.881], "by_temperature_w_per_m_k": {"100 K": 0.459, "150 K": 0.629, "200 K": 0.744, "250 K": 0.826, "300 K": 0.886, "400 K": 0.969, "500 K": 1.02, "600 K": 1.05}}, "dielectric_response": {"method": "Perturbation theory in r²SCAN+rVV10 by our DFT code, on a shifted 2×2×2 mesh, with the ions' part from the harmonic modes at Γ. One soft mode can dominate that part in a cell.", "known_error": "These weren't themselves checked against measurements. In 356 oxide cells both constants were a median 2% above those of a method in VASP, whose static constant erred by about 25% against measured oxides. That one was 1.6 to 1.8 times too high for five of nine films with much La or Zr, and only 0.4 to 0.6 of the four highest measured constants, those of Nb₂O₅, SrTa₂O₆, LaLuO₃ and a bismuth borate.", "electronic_dielectric_constant": 2.21, "static_dielectric_constant": 4.6, "mean_born_charges_e": {"Ca": 2.27, "O": -1.65, "Si": 3.17}}, "run_times": ["r²SCAN+rVV10 relaxation, perturbation theory with a field and Allen–Feldman sums in our DFT code (99 atoms): 439 s on 16 vCPUs (AMD EPYC)."]}